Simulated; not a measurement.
{"formula": "Sr3CaAu4", "space_group": "Im-3m", "property": "orbital make-up of the electronic states", "method": {"name": "r²SCAN, with Löwdin's projections of the states", "program": "our DFT code", "known_error": "In our tests on 61 crystals, our DFT code and VASP agreed within 0.05 eV on a centre and 1 point on a share nine times in ten, but another choice of orbitals often changes a share by 10 to 60% of itself, and typically moves a centre by 0.1 eV, or by 0.3 for an early metal's d and 0.7 for a metal's p."}, "notes": ["Our DFT code projects the states on free atoms' orbitals, made orthogonal by Löwdin's method, and our own script averages over energy, so counts and shares are approximate.", "A shell's centre is the mean energy of the middle 80% of its filled states, over all its element's atoms, and its marks are the means around their 10% and 90% points. Its count includes its share of the bonds, so a formally empty shell has one too.", "Energies are from the Fermi level, and states are counted down to −12 eV. A shell may have gaps between its marks, so its centre is a mean and needn't be a level. Weight in a distant band can pull a mark far out, and the centre too.", "Densities of states are of both spins, and are converged to about 5%, except beside narrow peaks and in dips. Those at the Fermi level are averaged over about 0.1 eV, so beside a steep edge they take in its tail.", "The rest of the states lies in shells that aren't named, such as most elements' outer s, or in no orbital, as between the atoms. Most metals' empty p shells aren't projected on, so their neighbours' counts and shares take in part of that weight.", "The empty d shells of Sr and Ca are projected on for the shares, and not for the counts.", "The d shells of Sr and Ca are wide enough to take in part of the neighbours' states, so their weight at the Fermi level can be too high.", "These states are calculated without spin–orbit coupling, which would split Au 5d."], "structure": {"cell": {"a": 7.521}, "sites": [["Sr", "6b", 0, 0.5, 0.5], ["Ca", "2a", 0, 0, 0], ["Au", "8c", 0.25, 0.25, 0.25]], "relaxed_in": "r²SCAN", "starting_structure": "a calculated one from the Alexandria database"}, "values": {"filled_shells": {"Au 5d": {"electrons_per_atom": 9.9, "centre_eV": -4.65, "lower_mark_eV": -5.1, "upper_mark_eV": -4.1}}, "states_at_the_fermi_level_per_eV_per_atom": 0.67, "mean_states_per_eV_per_atom_in_ranges_from_the_fermi_level": {"−1.5 to 0 eV": 0.31, "−0.3 to 0 eV": 0.65, "0 to 0.3 eV": 0.71, "0 to 1.5 eV": 0.58}, "shares_at_the_fermi_level_percent": {"Sr 4d": 47, "Ca 3d": 13, "Au 5d": 4, "the rest": 36}, "states_at_the_fermi_level_per_eV_per_atom_of_its_element": {"Sr 4d": 0.84, "Ca 3d": 0.68, "Au 5d": 0.048}}, "ground_state": {"method": "r²SCAN", "program": "our DFT code", "energy_above_hull_meV_per_atom": 66, "magnetic_order": "none"}, "notes_on_the_results": {"notes": ["Within 1.5 eV of the Fermi level the density of states, per eV and atom and averaged over about 0.1 eV, is highest (0.74) at +0.30 eV. Within 1.5 eV of the Fermi level it is lowest (0.097) at the lower end of that range."]}, "run_times": {"this_property": ["Our DFT code, r²SCAN single point with density of states, 2 runs (8 atoms, 7×7×7 k-mesh, 13×13×13 k-mesh for the density of states): 27 to 29 s each on 4 vCPUs (AMD EPYC).", "Of these, the runs added for the analysis of the shells (methods run: r²SCAN) used 1.8 vCPU-minutes.", "Of these, the runs added for the analysis of the Fermi level (methods run: r²SCAN) used 1.9 vCPU-minutes.", "A calculation may also rest on runs that weren't added for it."]}}